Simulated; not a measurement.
{"formula": "Pd2Ge", "space_group": "P-62m", "property": "Bader charges", "method": {"name": "r²SCAN, with Bader's analysis of the density", "program": "our DFT code", "known_error": "In our tests on over 100 crystals, our DFT code's and VASP's mean charges of an element differed by 0.01 e in the median, and by about 0.3 e at most, in perchlorates, where our DFT code's match a calculation with all the electrons."}, "notes": ["Sites are numbered by element in the order of the structure's list, and are given only where an element's atoms differ by 0.05 e or more.", "A Bader charge is not an oxidation state: in a salt it's usually smaller, and in an alloy it also counts how the atoms share the space.", "Our own script averages the atoms' charges, and gives any maximum of the density on a bond between two like atoms of a non-metal or metalloid to those atoms.", "Electrons between the atoms, as in an electride, count as an atom's unless the density has a maximum there."], "caution": "The crystal's structure or ground state is in some doubt; see the notes after the results.", "values": {"mean_charges_e": {"Pd": -0.22, "Ge": 0.44}, "charges_of_unlike_sites_e": {"Pd1": -0.16, "Pd2": -0.28}, "mean_basin_volumes_Å3": {"Pd": 16.1, "Ge": 13.0}}, "structure": {"cell": {"a": 6.66, "c": 3.526}, "sites": [["Pd", "3f", 0.3935, 0, 0], ["Pd", "3g", 0.7333, 0, 0.5], ["Ge", "1a", 0, 0, 0], ["Ge", "2d", "1/3", "2/3", 0.5]], "relaxed_in": "r²SCAN", "starting_structure": "a calculated one from the Materials Project"}, "ground_state": {"method": "r²SCAN", "program": "our DFT code", "energy_above_hull_meV_per_atom": 0, "magnetic_order": "none"}, "notes_on_the_results": {"notes": ["The remaining notes are on the crystal's structure and ground state.", "Learned potentials relaxed some other structures of this formula and put them higher, and DFT didn't calculate them, so one may still be lower."]}, "run_times": {"this_property": ["Our DFT code, r²SCAN single point with Bader charges (9 atoms, 896 k-points): 31 s on 4 vCPUs (AMD EPYC)."]}}